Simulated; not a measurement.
{"formula": "La3MgN", "space_group": "Pmmm", "property": "plasma frequency and Fermi velocity", "method": {"name": "r²SCAN+rVV10", "program": "The DFT code and BoltzTraP2 26.3.1", "known_error": "In our tests on 28 metals, its plasma frequencies missed the measured ones by 13% in the median and were mostly too high, most of all in the magnets Fe and FeSn, at 1.7 and 2.6 times the measured."}, "notes": ["BoltzTraP2 interpolated the bands from 620 irreducible k-points. The sums over the Fermi surface are at 300 K, without spin–orbit coupling. The plasma frequency is Drude's, unscreened. All electrons are taken to have one mean free path λ, which isn't calculated. Correlations that make electrons heavier are left out."], "structure": {"cell": {"a": 3.676, "b": 5.158, "c": 7.313}, "sites": [["La", "1a", 0, 0, 0], ["La", "2t", 0.5, 0.5, 0.2411], ["Mg", "1c", 0, 0, 0.5], ["N", "1e", 0, 0.5, 0]], "relaxed_in": "r²SCAN+rVV10", "starting_structure": "a calculated one from the Alexandria database"}, "values": {"plasma_frequency_eV": 3.64, "rms_fermi_velocity_1e5_m_per_s": 3.82, "resistivity_times_mean_free_path_1e-16_ohm_m2": 15.1, "lowest_plasma_frequency_eV": 3.25, "highest_plasma_frequency_eV": 4.28, "resistivity_times_mean_free_path_along_best_axis_1e-16_ohm_m2": 11.6, "resistivity_times_mean_free_path_along_worst_axis_1e-16_ohm_m2": 19.3}, "ground_state": {"method": "r²SCAN+rVV10", "program": "dft", "energy_above_hull_meV_per_atom": 64, "magnetic_order": "none"}, "notes_on_the_results": {"notes": ["The plasma frequency is 4.28 eV along a, 3.31 along b and 3.25 along c, with a root mean square of 3.64. On their own k-mesh, these sums have 0.96 states per eV and atom at the Fermi level.", "The resistivity times λ is 11.6 × 10⁻¹⁶ Ω m² along a, 16.7 along b and 19.3 along c, with a harmonic mean of 15.1.", "The remaining notes are on the crystal's structure and ground state.", "The crystal lies 64 meV per atom above another structure of this formula, one from Alexandria in space group Pm-3m."]}, "run_times": {"this_property": ["r²SCAN+rVV10 single point with band energies (5 atoms, 320 k-points, bands at 105 k-points): 13 s on 4 vCPUs (Intel Xeon).", "r²SCAN+rVV10 single point with band energies, 4 runs (5 atoms, 320 k-points): from 6 s (bands at 260 k-points) to 12 s (bands at 320 k-points) on 16 vCPUs, summing to 35 s.", "BoltzTraP2, band interpolation and Boltzmann transport, 3 runs (5 atoms, 5 bands): from 2 s (105 irreducible k-points) to 4 s (620 irreducible k-points) on 4 vCPUs (AMD EPYC), summing to 9 s.", "Together these used 11 vCPU-minutes."]}}